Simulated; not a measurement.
{"formula": "Mo2Fe21B6", "space_group": "Fm-3m", "property": "electric field gradients and quadrupole couplings", "method": {"name": "r²SCAN", "program": "dft", "known_error": "In our tests on 74 crystals, none a known magnet or with a U, 83 quadrupole couplings lay typically 10% from the measured ones, but small ones can be far off, and in four salts with nearly degenerate d orbitals Fe's Mössbauer splittings were mostly 1.6 to 3 times too large."}, "notes": ["The gradients are for atoms at rest. Vzz is the tensor's principal value of largest size. A coupling is the size of eQVzz/h, for the isotope's tabulated quadrupole moment Q (Stone, IAEA, INDC(NDS)-0833, 2021). A site's number counts its element's sites in the structure's order.", "The gradients are those of the magnetic state, whose order, uneven filling of the orbitals or slight distortion can give a site a gradient or an asymmetry that the structure's symmetry forbids. Where it makes a site's atoms differ, the largest is given. An NQR line leaves out the hyperfine field of that order, which would split it.", "The remaining notes are on the crystal's structure and ground state.", "r²SCAN puts the magnetic metals Cr, Fe and Co too low in energy beside many of their compounds, so one that has been made can seem unstable, most of all where that element is among its competing phases.", "r²SCAN can give a metal moments that are too large, or that the real one lacks, and can choose the wrong order."], "caution": "Some of these results are doubtful; see the notes after them.", "values": {"sites": {"Mo": {"Vzz_1e21_V_per_m2": 0.0}, "Fe1": {"Vzz_1e21_V_per_m2": 0.0}, "Fe2": {"Vzz_1e21_V_per_m2": 4.46, "asymmetry": 0.0}, "Fe3": {"Vzz_1e21_V_per_m2": 2.47, "asymmetry": 0.21}, "B": {"Vzz_1e21_V_per_m2": 0.35, "asymmetry": 0.0, "Vzz_axis": "along ⟨100⟩", "isotope": "11B", "quadrupole_coupling_size_MHz": 0.348, "highest_NQR_line_MHz": 0.174}}}, "structure": {"cell": {"a": 10.661}, "sites": [["Mo", "8c", 0.25, 0.25, 0.25], ["Fe", "4a", 0, 0, 0], ["Fe", "32f", 0.3823, 0.3823, 0.3823], ["Fe", "48h", 0, 0.1719, 0.1719], ["B", "24e", 0.276, 0, 0]], "relaxed_in": "r²SCAN", "starting_structure": "a calculated one from the Alexandria database"}, "ground_state": {"method": "r²SCAN", "program": "dft", "energy_above_hull_meV_per_atom": 64, "magnetic_order": "ferrimagnetic"}, "notes_on_the_results": {"notes": ["Among the atoms of B, Vzz lies along 3 different directions.", "By Löwdin's projections, B's p orbital along the axis of Vzz holds 0.99 electrons, and the two across it 1.02 each on average. These counts move charge from anions to cations, so they compare only between sites with like neighbours, and to about 0.03 electron. In our tests an imbalance of under 0.2 electron followed the gradient poorly.", "At Fe2 and Fe3, a coarser mesh of k-points may change the gradient by up to a quarter, or by 0.04 × 10²¹ V/m² where it is small."]}, "run_times": {"this_property": ["r²SCAN single point with electric field gradients, 2 runs (29 atoms, spin-polarised): 48 s (6×6×6 k-mesh) and 51 s (7×7×7 k-mesh) on 16 vCPUs (Intel Xeon).", "r²SCAN single point (29 atoms, 7×7×7 k-mesh, spin-polarised): 98 s on 16 vCPUs (Intel Xeon).", "Together these used 53 vCPU-minutes."]}}